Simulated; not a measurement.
{"formula": "Mg3Cr2O8", "space_group": "C222_1", "property": "refractive index and optical absorption", "method": {"name": "r²SCAN+U by independent particles, moved to HSE06's gap, without excitons, local fields, phonons or spin–orbit coupling", "program": "dft", "known_error": "We have no test on magnets, and in our tests on 54 other crystals with direct gaps over 1.2 eV, it missed the refractive index measured below the gap by 3% on average."}, "notes": ["HSE06 can hold up moments and open a false gap in a compound that is really a metal, as many with one d electron or a mixed valence are.", "The onsets share the error of HSE06's gap. In our tests on 44 magnetic insulators of 3d metals, HSE06 missed the measured gap, mostly an edge of absorption, by 0.7 eV on average, and was usually too wide.", "Coordinates of k are in the reciprocal axes of the conventional cell.", "The remaining notes are on the crystal's structure and ground state.", "The crystal's structure is within 0.1 Å of space group Cmce.", "r²SCAN+U can choose the wrong magnetic order, or give one to a crystal that really has none.", "With a U, an order of the d orbitals can distort a crystal far more than it really does."], "caution": "Some of these results are doubtful; see the notes after them.", "values": {"refractive_index_at_long_wavelengths": 2.23, "electronic_permittivity": 4.98, "refractive_index_at_589_nm": 3.51, "refractive_index_at_589_nm_by_polarisation": {"along a": 3.24, "along b": 3.27, "along c": 3.97}, "birefringence_at_long_wavelengths": 0.032, "birefringence_at_589_nm": 0.734, "abbe_number": null, "onset_of_direct_absorption_at_1_per_μm_eV": 2.13, "onset_above_band_gap_eV": 0.0, "onset_of_direct_absorption_at_10_per_μm_eV": 2.14, "direct_absorption_at_589_nm_per_μm": 0, "efficiency_of_an_ideal_solar_cell_0.5_μm_thick_by_direct_absorption_percent": 15.6}, "structure": {"cell": {"a": 6.042, "b": 11.382, "c": 8.222}, "sites": [["Mg", "4a", 0.2454, 0, 0], ["Mg", "4b", 0, 0.1376, 0.25], ["Mg", "4b", 0, 0.6334, 0.25], ["Cr", "8c", 0.2492, 0.3788, 0.1202], ["O", "8c", 0.0205, 0.3841, 0.0045], ["O", "8c", 0.0221, 0.1185, 0.5016], ["O", "8c", 0.2448, 0.2484, 0.7276], ["O", "8c", 0.2494, 0.0027, 0.2479]], "relaxed_in": "r²SCAN+U (U = 1 eV on Cr)", "starting_structure": "a guess, made by putting other elements into another crystal's structure, and relaxing or resizing it with learned potentials"}, "ground_state": {"method": "r²SCAN+U", "program": "dft", "energy_above_hull_meV_per_atom": 85, "magnetic_order": "ferromagnetic"}, "notes_on_the_results": {"notes": ["Every transition is moved up by 1.68 eV, which makes the least direct gap 2.13 eV, as in HSE06. That is also its band gap.", "The transition across r²SCAN+U's least direct gap, at the zone-boundary point k = (0.5, 0.5, 0), is forbidden or nearly so: its Kane energy 2|p|²/m is under 0.01 eV. No transition at that point up to 3.0 eV higher has a mean Kane energy of 1 eV. But absorption is strong just above that gap, so the transition across the least direct gap doesn't describe the edge.", "Up to 9 eV, the mean ε₂, smoothed by 0.1 eV, has peaks of 9.4 at 2.3 eV, 2.8 at 4.5 eV, 2.5 at 5.6 eV and 5.3 at 7.3 eV.", "The mean index doesn't rise from 656 nm to 486, where it is 2.70 and 0.60, so it has no Abbe number.", "Sunlight (AM1.5G) offers 11.9 mA/cm² above the band gap of 2.13 eV, of which a film 500 nm thick on a mirror, with no reflection at its front, absorbs 9.3. With only the radiative loss of a perfect absorber with that gap, a film's efficiency would be 15.6%. That is as uncertain as the absorption near the edge.", "The shift exceeds the gap that it corrects, so the strength of the absorption near the edge is uncertain. Where that absorption is strong, the index is uncertain too, even at long wavelengths. In a magnet one shift for all transitions is crude, and those within an ion's own shell, which colour many such crystals, are missing.", "The remaining notes are on the crystal's structure and ground state.", "The crystal's relaxation began in space group Cmce with 26 atoms in the primitive cell, and didn't keep that symmetry.", "In our tests on oxides of tetravalent or pentavalent Cr, so narrow a gap in r²SCAN with a U was typically a quarter of HSE06's. So it may be several times too narrow, though the only one that we could set against measurement was too wide."]}, "run_times": {"this_property": ["HSE06 single point with band energies (26 atoms, 32 k-points, bands at 2 k-points, spin-polarised): 1.9 min on 16 vCPUs (AMD EPYC).", "r²SCAN+U single point with independent-particle optics (26 atoms, 144 k-points, 72-point k-mesh for the optics, 195 bands, k·p interpolation between the k-points, spin-polarised): 83 s on 16 vCPUs (AMD EPYC).", "r²SCAN+U single point with independent-particle optics (26 atoms, 144 k-points, 1 k-point for the optics, 50 empty bands, spin-polarised): 78 s on 16 vCPUs (AMD EPYC).", "Together these used 73 vCPU-minutes."]}}